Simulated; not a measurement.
{"formula": "Co5Rh", "space_group": "Amm2", "property": "orbital make-up of the electronic states", "method": {"name": "r²SCAN, with Löwdin's projections of the states", "program": "our DFT code", "known_error": "In our tests on 61 crystals, our DFT code and VASP agreed within 0.05 eV on a centre and 1 point on a share nine times in ten, but another choice of orbitals often changes a share by 10 to 60% of itself, and typically moves a centre by 0.1 eV, or by 0.3 for an early metal's d and 0.7 for a metal's p."}, "notes": ["Our DFT code projects the states on free atoms' orbitals, made orthogonal by Löwdin's method, and our own script averages over energy, so counts and shares are approximate.", "A shell's centre is the mean energy of the middle 80% of its filled states, over all its element's atoms, and its marks are the means around their 10% and 90% points. Its count includes its share of the bonds, so a formally empty shell has one too.", "Energies are from the Fermi level, and states are counted down to −12 eV. A shell may have gaps between its marks, so its centre is a mean and needn't be a level. Weight in a distant band can pull a mark far out, and the centre too.", "Densities of states are of both spins, and are converged to about 5%, except beside narrow peaks and in dips. Those at the Fermi level are averaged over about 0.1 eV, so beside a steep edge they take in its tail.", "The rest of the states lies in shells that aren't named, such as most elements' outer s, or in no orbital, as between the atoms. Most metals' empty p shells aren't projected on, so their neighbours' counts and shares take in part of that weight.", "The remaining notes are on the crystal's structure and ground state.", "r²SCAN puts the magnetic metals Cr, Fe and Co too low in energy beside many of their compounds, so one that has been made can seem unstable, most of all where that element is among its competing phases.", "r²SCAN can give a metal moments that are too large, or that the real one lacks, and can choose the wrong order."], "caution": "The crystal's structure or ground state is in some doubt; see the notes after the results.", "values": {"filled_shells": {"Co 3d": {"electrons_per_atom": 7.7, "centre_eV": -2.7, "lower_mark_eV": -4.9, "upper_mark_eV": -0.8}, "Rh 4d": {"electrons_per_atom": 8.4, "centre_eV": -3.22, "lower_mark_eV": -5.6, "upper_mark_eV": -0.8}}, "states_at_the_fermi_level_per_eV_per_atom": 0.75, "mean_states_per_eV_per_atom_in_ranges_from_the_fermi_level": {"−1.5 to 0 eV": 1.34, "−0.3 to 0 eV": 0.81, "0 to 0.3 eV": 0.79, "0 to 1.5 eV": 1.12}, "shares_at_the_fermi_level_percent": {"Co 3d": 77, "Rh 4d": 11, "the rest": 12}, "states_at_the_fermi_level_per_eV_per_atom_of_its_element": {"Co 3d": 0.7, "Rh 4d": 0.5}}, "structure": {"cell": {"a": 4.077, "b": 2.574, "c": 12.973}, "sites": [["Co", "2a", 0, 0, 0], ["Co", "2a", 0, 0, 0.3241], ["Co", "2a", 0, 0, 0.6613], ["Co", "2b", 0.5, 0, 0.116], ["Co", "2b", 0.5, 0, 0.7737], ["Rh", "2b", 0.5, 0, 0.4442]], "relaxed_in": "r²SCAN", "starting_structure": "a calculated one from the Alexandria database"}, "ground_state": {"method": "r²SCAN", "program": "our DFT code", "energy_above_hull_meV_per_atom": 45, "magnetic_order": "ferromagnetic"}, "notes_on_the_results": {"notes": ["Within 1.5 eV of the Fermi level the density of states, per eV and atom and averaged over about 0.1 eV, is highest (1.91) at the lower end of that range. Within 1.5 eV of the Fermi level it is lowest (0.75) at −0.05 eV.", "The remaining notes are on the crystal's structure and ground state.", "Another structure of this formula, one from Alexandria in space group Cm, lies 35 meV per atom below the crystal.", "The ground state leaves out spin–orbit coupling, which is strong on Rh, and can change or remove the moments, and with them the order and any gap."]}, "run_times": {"this_property": ["Our DFT code, r²SCAN single point with density of states (6 atoms, 1,764 k-points, 10,816-point k-mesh for the density of states, spin-polarised): 4.1 min on 16 vCPUs (Intel Xeon)."]}}